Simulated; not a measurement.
{"formula": "Nb3SeIBr3Cl3", "space_group": "P3m1", "property": "spin–orbit splittings at the band edges", "method": {"name": "r²SCAN with spin–orbit coupling", "program": "dft", "known_error": "In our tests on 11 semiconductors with no atom heavier than tellurium, r²SCAN's split-off energies were typically 5% under the measured ones (in Carrier and Wei, arXiv:cond-mat/0403409), while its gaps are usually too narrow, and its spin splittings have had only one test against measurement (Sakano et al., arXiv:1205.3005)."}, "notes": ["The bands, and so the gap, were made self-consistent with spin–orbit coupling, with no atom moved.", "Coordinates of k are in the reciprocal axes of the conventional cell."], "caution": "Some of these results are doubtful; see the notes after them.", "structure": {"cell": {"a": 7.133, "c": 6.388}, "sites": [["Nb", "3d", 0.1338, 0.8662, 0], ["Se", "1a", 0, 0, 0.2986], ["I", "1b", "1/3", "2/3", 0.739], ["Br", "3d", 0.502, 0.498, 0.22], ["Cl", "3d", 0.8375, 0.1625, 0.7574]], "relaxed_in": "r²SCAN+rVV10", "starting_structure": "a calculated one from the Open Quantum Materials Database"}, "values": {"r²SCAN_gap_without_the_coupling_eV": 0.96, "r²SCAN_gap_with_the_coupling_eV": 0.96, "valence_top_at": "near k = (0.42, 0, 0.08)", "conduction_bottom_at": "M", "valence_spin_splitting_meV": 13, "valence_spin_splitting_coefficient_α_eV_Å": 0.06, "conduction_spin_splitting_meV": 0, "conduction_spin_splitting_coefficient_α_eV_Å": "under 0.05"}, "ground_state": {"method": "r²SCAN+rVV10", "program": "dft", "energy_above_hull_meV_per_atom": 0, "magnetic_order": "none"}, "notes_on_the_results": {"notes": ["r²SCAN's gap with the coupling, 0.96 eV, is well under HSE06's with spin–orbit coupling, 1.63, which can make the spin splittings many times too large.", "Without the coupling, neither edge is a threefold level that lies clear of the other bands, so no split-off energy is given.", "Spins at the valence edge: the band's two branches lie 13 meV apart. The edge lies 0.118 Å⁻¹ from M, where time reversal makes them meet, and 5.9 meV higher than the band there. Near M they part by 2αk, with a linear coefficient α of 0.06 eV Å roughly along [2 1 −3], under 0.05 along [0 1 0], and next to nothing at right angles to both. The spins turn the opposite way to k as k goes round the point, in Dresselhaus's pattern. Their component along any one axis makes up at most 61% of their squared length, with each direction of k weighted by its splitting squared. The points that are equivalent to it, or nearly, have other axes, and over them all the share is 39%. Rashba's pattern makes up 5% of the spins' squared length, with the same weights.", "Spins at the conduction edge: the band's two branches lie within 1 meV of each other. Near M they have no splitting that is linear in k, or one with a coefficient under 0.05 eV Å. The fit gives about 0.034, which is too small to be resolved here.", "The remaining notes are on the crystal's structure and ground state.", "At its size, the gap in r²SCAN+rVV10 is typically 20 to 40% too narrow, by our tests, and can be under half the real one."]}, "run_times": {"this_property": ["r²SCAN single point, 2 runs (11 atoms): 13 s (48 k-points) and 26 s (162 k-points) on 4 vCPUs (Intel Xeon).", "r²SCAN single point with band energies (11 atoms, 5×5×5 k-mesh, bands at 76 k-points): 9 s on 16 vCPUs (AMD EPYC).", "r²SCAN single point with band energies (11 atoms, 5×5×5 k-mesh, bands at 18 k-points): 34 s on 4 vCPUs (Intel Xeon).", "r²SCAN+SOC single point with band energies (11 atoms, 80 k-points, with a search for the band edges over many further k-points): 38 s on 16 vCPUs (AMD EPYC).", "Together these used 17 vCPU-minutes."]}}